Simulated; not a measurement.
{"formula": "V3Ir7", "space_group": "C2/m", "property": "plasma frequency and Fermi velocity", "method": {"name": "r²SCAN", "program": "The DFT code and BoltzTraP2 26.3.1", "known_error": "In our tests on 28 metals, its plasma frequencies missed the measured ones by 13% in the median and were mostly too high, most of all in the magnets Fe and FeSn, at 1.7 and 2.6 times the measured."}, "notes": ["BoltzTraP2 interpolated the bands from 3128 irreducible k-points. The sums over the Fermi surface are at 300 K, without spin–orbit coupling. The plasma frequency is Drude's, unscreened. All electrons are taken to have one mean free path λ, which isn't calculated. Correlations that make electrons heavier are left out."], "structure": {"cell": {"a": 13.83, "b": 3.808, "c": 5.379, "beta": 102.57}, "sites": [["V", "2a", 0, 0, 0], ["V", "4i", 0.195, 0, 0.6124], ["Ir", "2c", 0, 0, 0.5], ["Ir", "4i", 0.203, 0, 0.1132], ["Ir", "4i", 0.398, 0, 0.6948], ["Ir", "4i", 0.4004, 0, 0.1983]], "relaxed_in": "r²SCAN", "starting_structure": "a calculated one from the Alexandria database"}, "values": {"plasma_frequency_eV": 4.12, "rms_fermi_velocity_1e5_m_per_s": 3.58, "resistivity_times_mean_free_path_1e-16_ohm_m2": 12.0, "lowest_plasma_frequency_eV": 3.72, "highest_plasma_frequency_eV": 4.44, "resistivity_times_mean_free_path_along_best_axis_1e-16_ohm_m2": 9.3, "resistivity_times_mean_free_path_along_worst_axis_1e-16_ohm_m2": 15.6}, "ground_state": {"method": "r²SCAN", "program": "dft", "energy_above_hull_meV_per_atom": 48, "magnetic_order": "none"}, "notes_on_the_results": {"notes": ["The plasma frequency is 4.44 eV along b, 4.15 at 3° from c and 3.72 at 3° from the normal to the bc plane, with a root mean square of 4.12. On their own k-mesh, these sums have 0.70 states per eV and atom at the Fermi level.", "The resistivity times λ is 9.30 × 10⁻¹⁶ Ω m² along b, 12.9 along c and 15.6 normal to the bc plane, with a harmonic mean of 12.0."]}, "run_times": {"this_property": ["r²SCAN single point with band energies, 10 runs (10 atoms, 360 k-points): from 13 s (bands at 432 k-points) to 28 s (bands at 1,042 k-points) on 16 vCPUs (AMD EPYC), summing to 3.0 min.", "BoltzTraP2, band interpolation and Boltzmann transport, 4 runs (10 atoms): from 4 s (10 bands, 163 irreducible k-points) to 63 s (11 bands, 3,128 irreducible k-points) on 4 vCPUs (AMD EPYC), summing to 83 s.", "Together these used 54 vCPU-minutes."]}}